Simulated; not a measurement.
{"material": "amorphous SiO₂/largely crystalline HfO₂ with an oxide layer of 50% Ge and 50% Lu, at 10.9×10¹⁴ cations/cm²", "family": "thinner and thicker dipole layers between amorphous silica and largely crystalline hafnia", "design": {"dopant": "Ge", "codopant": "Lu", "share": 50, "cations": 12}, "added_cations_1e14_per_cm2": {"Ge": 5.44, "Lu": 5.44}, "method": "Learned potentials made this structure. NEP89 quenched the two films, and PET-MAD relaxed them, and then, with every mass set to 25 u, melted the middle of the stack at 5000 K, held it at 3200 K for 4.5 ps, cooled it to 1400 K in 9 ps and then to 100 K, and relaxed it. r²SCAN at 500 eV (PAW, Γ point, dipole correction) then relaxed it for up to 12 steps, towards 0.12 eV/Å. Atoms tagged 0 stayed where the potentials put them, and those tagged 2 moved as one body. The undoped stacks' and crystalline oxides' values were calculated beforehand in the DFT code, with the same PAW files. A threshold shift is the vacuum step of a blank, which is the same stack with a layer of HfO₂, less this stack's. The blank's layer has as many cations as this one. What HSE06 adds to the blank is taken from a blank with eight. No cell was tested for whether bonds still join the silica to the hafnia.", "check_against_measurements": "At this dose the method failed its check. With La, Al and Y, mean shifts from the blank were 0.37 V off, where predicting no shift gives 0.29, though the three came out in the measured order. From the stack with no layer, which wasn't the check's zero, they were 0.20 V off. The measured values were interpolated or scaled from other doses, and the other elements and quantities are unchecked at this one. No measured shift was compared for Ge. No measured shift was compared for Lu.", "limits": "There is no silicon channel, gate metal or fixed charge, and the layer was put at the interface by hand. The potentials have no explicit long-range electrostatics. PET-MAD's energies favour large dipoles more than r²SCAN's do, so it probably exaggerates differences between layers. The slab's free faces can set its gap. The melt's height is fixed by an assumed volume for each oxide, which the added thickness mostly repeats.", "note": "This is one small glass. Its step scatters from glass to glass by 0.6 to 1.2 V, depending on the layer, so only the mean of many is a prediction. A state's shares are as the DFT code divides it among the atoms, and another division would give other shares.", "zero_of_the_shifts": "The blank only adds HfO₂ to HfO₂, which should shift nothing, yet its vacuum step lies 0.41 ± 0.05 V from that of the stack with no layer, for an unknown cause. So the zero of these shifts is unsure by about that much, and those from the blank were mostly more negative than the measured ones. This layer's mean shift is negative from the blank and positive from the stack with no layer, so the calculation doesn't show which way it moves a threshold.", "threshold_shift_of_all_cells_V": {"mean": -0.181, "standard_error": 0.082, "cells": 127, "mean_from_the_stack_with_no_layer": 0.219}, "r2SCAN": {"vacuum_step_hafnia_less_silica_eV": -0.652, "slab_gap_eV": 2.556, "highest_filled_state_shares": {"Si": 0.0, "O": 0.9, "Hf": 0.03, "Lu": 0.06, "Ge": 0.0}, "lowest_empty_state_shares": {"Si": 0.08, "O": 0.58, "Hf": 0.0, "Lu": 0.02, "Ge": 0.32}, "threshold_shift_V": -1.598, "largest_force_left_eV_per_angstrom": 3.224, "dopants": {"Ge": {"effective_coordination_number": 3.88, "oxygen_bond_angstrom": 1.76, "share_of_its_oxygens_on_Si": 0.41, "share_of_its_oxygens_on_Hf": 0.41}, "Lu": {"effective_coordination_number": 4.92, "oxygen_bond_angstrom": 2.183, "share_of_its_oxygens_on_Si": 0.42, "share_of_its_oxygens_on_Hf": 0.5}}, "Si_O_Si_bridges": 40, "oxygens_on_one_Si": 16, "O_O_bonds": 0}, "structure_from_the_learned_potentials": {"cell_angstrom": [10.5, 10.5, 30.0], "elements": "Si O O O O Si Si O O O Si O Si O O Si Si O Si Si O O O O O O O Si O O Si O O O O O O O Si O Si Si O O Si O Si O O O O Si O O O O Si O O O Si O O Si O O Si O O Si Si Si O Hf Hf O O O O O O O O Hf O Hf O O O O O Hf O Hf O Hf O O O O O Hf Hf O O Hf Hf O O O O O Hf Hf O O O O Hf Hf O O O O Hf Hf O O O O Hf Hf O O Hf Hf O Hf Hf O O O Hf O Lu Lu Lu O O O O O O Lu Ge O O O Ge Lu Ge O O O O O O O O Ge O Ge O O Ge Lu O", "tags": "000001011011011100101010101100101100001101100101011011011110000110100100221222121111112221212121122121112212111222111122122112111222222112212211111111111111111111111111111111111", "positions_angstrom": [[2.89, 8.423, 5.63], [7.888, 6.806, 5.978], [8.286, 2.009, 6.957], [9.665, 8.575, 5.482], [4.387, 8.602, 5.055], [7.959, 0.118, 10.754], [6.776, 9.222, 8.512], [4.338, 4.142, 8.999], [10.248, 6.876, 19.335], [8.072, 8.752, 7.648], [1.622, 3.101, 13.818], [10.071, 4.746, 10.45], [1.938, 3.24, 6.697], [7.395, 0.055, 9.227], [8.522, 7.224, 12.942], [8.871, 5.594, 9.789], [1.843, 8.073, 8.171], [3.144, 2.26, 6.218], [9.316, 7.897, 11.709], [1.388, 6.0, 6.172], [6.108, 2.647, 10.539], [4.971, 0.527, 5.465], [2.76, 0.233, 12.95], [1.742, 9.541, 5.273], [7.486, 5.009, 10.412], [8.966, 5.626, 8.167], [9.109, 7.092, 10.324], [6.585, 4.028, 11.334], [0.643, 9.047, 7.63], [0.4, 2.81, 6.393], [10.499, 1.187, 10.084], [2.182, 4.626, 5.934], [4.303, 9.755, 11.119], [2.813, 7.861, 13.021], [7.006, 9.18, 5.22], [5.868, 2.868, 5.909], [1.496, 6.551, 7.704], [10.315, 5.756, 5.875], [1.894, 0.278, 14.311], [6.224, 8.411, 9.819], [8.16, 8.385, 6.054], [7.543, 4.26, 14.169], [6.656, 3.376, 15.288], [10.125, 0.452, 6.002], [8.85, 5.644, 6.543], [0.889, 9.474, 14.422], [0.329, 9.528, 6.092], [2.186, 8.031, 9.686], [4.987, 1.571, 7.969], [0.795, 2.484, 10.634], [0.691, 4.012, 12.806], [9.874, 1.693, 6.974], [8.987, 1.349, 10.77], [3.113, 3.123, 13.093], [2.157, 7.042, 5.195], [8.792, 9.358, 11.331], [5.723, 9.052, 11.267], [2.253, 4.516, 10.722], [0.356, 7.881, 12.236], [5.635, 9.435, 7.385], [4.702, 1.822, 6.376], [6.578, 3.609, 8.271], [3.113, 8.473, 7.247], [0.747, 3.979, 11.19], [0.791, 10.418, 10.542], [1.97, 3.516, 8.282], [2.95, 3.532, 9.578], [10.328, 1.296, 8.459], [8.047, 4.34, 6.079], [5.345, 2.834, 9.035], [7.188, 3.207, 6.801], [5.518, 9.542, 5.772], [3.437, 2.187, 23.117], [10.436, 0.717, 24.51], [1.757, 7.596, 19.404], [6.932, 2.186, 23.122], [5.182, 4.674, 24.887], [5.188, 7.115, 24.938], [5.063, 0.87, 21.103], [5.188, 9.924, 24.884], [3.405, 3.697, 19.144], [8.528, 8.509, 17.568], [10.188, 1.266, 19.771], [3.422, 10.23, 20.838], [3.45, 6.439, 19.216], [10.33, 5.185, 20.868], [10.434, 4.715, 22.93], [10.431, 7.438, 23.125], [10.442, 9.966, 22.926], [2.122, 7.958, 17.281], [1.689, 9.921, 24.881], [3.429, 5.02, 20.746], [3.434, 4.715, 22.932], [2.937, 3.699, 17.023], [10.434, 2.189, 23.124], [5.179, 7.601, 19.349], [1.65, 6.11, 20.905], [3.435, 7.436, 23.128], [8.682, 4.674, 24.886], [8.687, 9.385, 21.119], [6.939, 7.434, 23.119], [1.468, 2.366, 19.69], [6.726, 9.079, 16.893], [1.787, 3.593, 21.293], [1.689, 1.862, 24.934], [3.437, 0.716, 24.509], [5.139, 2.305, 19.629], [8.681, 7.119, 24.945], [10.476, 3.877, 19.369], [1.731, 0.836, 21.127], [8.568, 3.581, 21.266], [3.441, 9.961, 22.927], [6.935, 5.968, 24.514], [8.683, 3.304, 23.412], [5.086, 3.529, 21.241], [2.714, 0.357, 15.694], [1.504, 2.376, 17.642], [8.541, 3.089, 17.324], [6.934, 0.719, 24.513], [8.684, 8.554, 23.41], [3.377, 1.094, 19.172], [1.682, 4.671, 24.886], [8.689, 9.927, 24.878], [1.429, 5.248, 17.441], [7.007, 5.085, 20.832], [1.684, 8.552, 23.41], [8.846, 5.724, 17.213], [6.348, 0.522, 16.521], [1.712, 8.728, 21.254], [5.182, 1.867, 24.94], [5.184, 3.306, 23.412], [5.188, 8.552, 23.411], [1.678, 7.113, 24.94], [6.935, 9.964, 22.929], [10.43, 5.967, 24.516], [6.789, 10.136, 20.766], [6.609, 3.856, 19.14], [1.686, 3.304, 23.41], [3.432, 5.966, 24.517], [8.633, 6.133, 21.225], [8.683, 1.867, 24.939], [6.936, 4.712, 22.931], [0.094, 10.077, 20.735], [0.875, 9.486, 18.965], [7.069, 4.531, 17.156], [4.364, 1.328, 12.112], [10.228, 4.134, 16.536], [1.119, 6.634, 15.02], [3.673, 5.472, 16.224], [6.702, 5.699, 14.268], [8.984, 4.354, 14.815], [5.244, 6.088, 20.886], [6.59, 10.46, 11.659], [2.248, 9.169, 11.36], [5.679, 1.846, 15.605], [5.193, 8.784, 21.26], [0.981, 1.632, 14.064], [7.15, 6.477, 19.101], [8.75, 7.015, 18.393], [2.452, 10.17, 17.622], [3.631, 4.989, 12.669], [3.503, 8.97, 19.246], [4.764, 2.709, 16.93], [6.969, 1.299, 19.641], [5.182, 4.665, 11.829], [7.434, 3.638, 12.671], [1.682, 3.74, 15.304], [5.369, 7.741, 17.342], [5.22, 1.448, 14.027], [1.308, 7.871, 13.8], [6.41, 9.263, 19.049], [2.235, 6.454, 16.407], [3.588, 2.174, 10.2], [5.885, 7.899, 12.394], [6.955, 7.358, 13.695], [8.624, 2.577, 19.332], [6.918, 8.446, 15.009]]}, "structure_after_r2SCAN": {"cell_angstrom": [10.5, 10.5, 30.0], "elements": "Si O O O O Si Si O O O Si O Si O O Si Si O Si Si O O O O O O O Si O O Si O O O O O O O Si O Si Si O O Si O Si O O O O Si O O O O Si O O O Si O O Si O O Si O O Si Si Si O Hf Hf O O O O O O O O Hf O Hf O O O O O Hf O Hf O Hf O O O O O Hf Hf O O Hf Hf O O O O O Hf Hf O O O O Hf Hf O O O O Hf Hf O O O O Hf Hf O O Hf Hf O Hf Hf O O O Hf O Lu Lu Lu O O O O O O Lu Ge O O O Ge Lu Ge O O O O O O O O Ge O Ge O O Ge Lu O", "tags": "000001011011011100101010101100101100001101100101011011011110000110100100221222121111112221212121122121112212111222111122122112111222222112212211111111111111111111111111111111111", "positions_angstrom": [[2.89, 8.423, 5.63], [7.888, 6.806, 5.978], [8.286, 2.009, 6.957], [9.665, 8.575, 5.482], [4.387, 8.602, 5.055], [7.954, 0.177, 10.726], [6.776, 9.222, 8.512], [4.214, 4.074, 9.006], [9.63, 7.245, 19.099], [8.072, 8.752, 7.648], [1.411, 3.347, 13.808], [9.776, 4.964, 10.547], [1.938, 3.24, 6.697], [7.353, 0.081, 9.219], [8.365, 7.552, 12.999], [8.608, 5.74, 9.745], [1.843, 8.073, 8.171], [3.144, 2.26, 6.218], [9.172, 7.969, 11.659], [1.388, 6.0, 6.172], [5.865, 2.866, 10.558], [4.971, 0.527, 5.465], [3.264, -0.009, 12.922], [1.742, 9.541, 5.273], [7.145, 5.228, 10.272], [8.966, 5.626, 8.167], [8.759, 7.249, 10.268], [6.142, 4.4, 11.239], [0.643, 9.047, 7.63], [0.4, 2.81, 6.393], [10.424, 1.336, 10.066], [2.182, 4.626, 5.934], [4.289, 9.832, 10.727], [2.731, 7.061, 12.537], [7.006, 9.18, 5.22], [5.868, 2.868, 5.909], [1.496, 6.551, 7.704], [10.315, 5.756, 5.875], [2.168, 0.265, 14.057], [6.287, 8.354, 9.792], [8.16, 8.385, 6.054], [7.127, 4.632, 14.131], [6.106, 3.87, 15.198], [10.125, 0.452, 6.002], [8.85, 5.644, 6.543], [1.238, 9.362, 13.679], [0.329, 9.528, 6.092], [2.139, 8.034, 9.702], [4.987, 1.571, 7.969], [0.617, 2.773, 10.395], [0.373, 4.036, 12.739], [9.874, 1.693, 6.974], [8.906, 1.478, 10.733], [2.835, 4.08, 13.336], [2.157, 7.042, 5.195], [8.903, 9.523, 11.332], [5.641, 9.082, 11.117], [2.095, 4.715, 10.749], [0.267, 7.642, 11.984], [5.635, 9.435, 7.385], [4.702, 1.822, 6.376], [6.578, 3.609, 8.271], [3.113, 8.473, 7.247], [0.467, 4.154, 11.158], [0.826, 10.694, 10.66], [1.97, 3.516, 8.282], [2.813, 3.52, 9.644], [10.328, 1.296, 8.459], [8.047, 4.34, 6.079], [5.328, 2.893, 8.955], [7.188, 3.207, 6.801], [5.518, 9.542, 5.772], [2.749, 2.737, 22.965], [9.748, 1.267, 24.358], [1.068, 8.084, 19.271], [6.244, 2.737, 22.969], [4.493, 5.224, 24.734], [4.499, 7.666, 24.785], [4.436, 1.373, 21.073], [4.5, 10.474, 24.731], [2.748, 4.115, 19.039], [7.96, 9.028, 17.464], [9.474, 1.743, 19.673], [2.787, 10.701, 20.707], [2.758, 6.895, 18.99], [9.666, 5.642, 20.689], [9.745, 5.265, 22.777], [9.743, 7.988, 22.972], [9.753, 10.516, 22.773], [1.412, 8.334, 17.116], [1.001, 10.471, 24.728], [2.758, 5.525, 20.595], [2.746, 5.266, 22.779], [2.354, 3.942, 16.994], [9.746, 2.74, 22.971], [4.471, 8.106, 19.136], [0.99, 6.608, 20.747], [2.746, 7.986, 22.975], [7.994, 5.224, 24.733], [8.001, 9.865, 20.975], [6.251, 7.984, 22.966], [0.768, 2.807, 19.6], [6.166, 9.55, 16.785], [1.085, 4.112, 21.131], [1.0, 2.413, 24.781], [2.749, 1.267, 24.356], [4.493, 2.778, 19.614], [7.992, 7.669, 24.792], [9.835, 4.321, 19.142], [1.077, 1.31, 20.95], [7.915, 4.129, 21.09], [2.752, 10.511, 22.774], [6.247, 6.518, 24.362], [7.995, 3.854, 23.26], [4.388, 4.08, 21.126], [2.545, 0.326, 15.6], [0.998, 2.466, 17.585], [7.83, 3.696, 17.239], [6.245, 1.269, 24.36], [7.996, 9.104, 23.257], [2.864, 1.532, 19.081], [0.994, 5.221, 24.733], [8.0, 10.477, 24.725], [0.913, 5.52, 17.299], [6.347, 5.621, 20.693], [0.996, 9.102, 23.257], [8.192, 6.278, 16.868], [5.97, 0.987, 16.255], [1.053, 9.239, 21.091], [4.494, 2.418, 24.787], [4.495, 3.857, 23.26], [4.499, 9.102, 23.258], [0.99, 7.663, 24.787], [6.247, 10.514, 22.776], [9.742, 6.517, 24.363], [6.12, 10.607, 20.626], [5.896, 4.344, 19.039], [0.997, 3.855, 23.257], [2.743, 6.516, 24.364], [7.986, 6.657, 21.01], [7.994, 2.417, 24.787], [6.248, 5.262, 22.778], [-0.598, 10.55, 20.594], [0.102, 9.906, 18.819], [6.312, 5.152, 17.093], [4.584, 1.306, 11.926], [9.57, 4.6, 16.496], [1.003, 6.675, 14.852], [3.277, 5.714, 16.299], [6.428, 6.132, 14.308], [8.617, 4.523, 14.6], [4.568, 6.632, 20.66], [6.564, 10.471, 11.613], [2.222, 9.339, 11.256], [5.21, 2.321, 15.466], [4.5, 9.299, 21.072], [1.445, 1.685, 13.584], [6.541, 6.893, 18.845], [8.144, 7.466, 18.176], [1.648, 10.791, 17.593], [3.13, 5.297, 12.223], [2.805, 9.448, 19.047], [4.143, 3.013, 16.721], [6.297, 1.76, 19.501], [4.731, 5.218, 11.52], [6.86, 4.067, 12.621], [1.096, 3.75, 15.303], [4.785, 8.18, 17.119], [4.764, 2.043, 13.836], [1.221, 7.616, 13.466], [5.741, 9.737, 18.864], [1.892, 6.771, 16.511], [3.256, 2.278, 10.518], [5.682, 8.036, 12.33], [6.768, 7.74, 13.714], [7.926, 3.076, 19.204], [6.567, 8.963, 14.862]]}, "run_times": ["melt and quench of 2 cells with the learned potential PET-MAD, 64 runs (177 atoms): 4,263 to 6,006 s each on 4 vCPUs (AMD EPYC).", "r²SCAN relaxation, 127 runs (177 atoms): 154 to 1,325 s each on 16 vCPUs (AMD EPYC, Intel Xeon).", "HSE06 single point, 4 runs (177 atoms): 616 to 988 s each on 16 vCPUs (AMD EPYC, Intel Xeon).", "r²SCAN relaxation (177 atoms): 655 s on 16 vCPUs (Intel Xeon)."]}